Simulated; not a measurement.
{"formula": "C12H12Cl4CuN2", "space_group": "P-1", "property": "orbital make-up of the electronic states", "method": {"name": "r²SCAN+rVV10, with Löwdin's projections of the states", "program": "our DFT code", "known_error": "In our tests on 61 crystals, our DFT code and VASP agreed within 0.05 eV on a centre and 1 point on a share nine times in ten, but another choice of orbitals often changes a share by 10 to 60% of itself, and typically moves a centre by 0.1 eV, or by 0.3 for an early metal's d and 0.7 for a metal's p."}, "notes": ["Our DFT code projects the states on free atoms' orbitals, made orthogonal by Löwdin's method, and our own script averages over energy, so counts and shares are approximate.", "A shell's centre is the mean energy of the middle 80% of its filled states, over all its element's atoms, and its marks are the means around their 10% and 90% points. Its count includes its share of the bonds, so a formally empty shell has one too.", "Energies are from the valence-band top, and states are counted down to −12 eV. A shell may have gaps between its marks, so its centre is a mean and needn't be a level. Weight in a distant band can pull a mark far out, and the centre too.", "The shares of the highest filled and the lowest empty state are means over any states that are degenerate with them. Those within 0.3 eV can differ, since a flatter band nearby can outweigh that state.", "The rest of the states lies in shells that aren't named, such as most elements' outer s, or in no orbital, as between the atoms. Most metals' empty p shells aren't projected on, so their neighbours' counts and shares take in part of that weight.", "The remaining notes are on the crystal's structure and ground state.", "r²SCAN binds monovalent Cu in halides too weakly against divalent Cu and the metal, by 0.3 to 0.5 eV for each Cu atom in our tests against measurement. So it makes the real CuCl, CuBr and CuI unstable, and halides with less Cu too stable.", "Without a U, the gap in r²SCAN+rVV10 of a compound with moments on an open d shell can be several times too narrow.", "r²SCAN+rVV10 can choose the wrong magnetic order, or give one to a crystal that really has none."], "caution": "Some of these results are doubtful; see the notes after them.", "structure": {"cell": {"a": 6.703, "b": 7.12, "c": 8.047, "alpha": 70.63, "beta": 73.48, "gamma": 78.43}, "sites": [["N", "2i", 0.2149, 0.5368, 0.7279], ["H", "2i", 0.1251, 0.7196, 0.4947], ["H", "2i", 0.1587, 0.6491, 0.7896], ["H", "2i", 0.2593, 0.4561, 0.3352], ["H", "2i", 0.3136, 0.3517, 0.9547], ["H", "2i", 0.4261, 0.1352, 0.3299], ["H", "2i", 0.4601, 0.0733, 0.8167], ["Cu", "1a", 0, 0, 0], ["C", "2i", 0.1967, 0.5719, 0.5582], ["C", "2i", 0.272, 0.4245, 0.4734], ["C", "2i", 0.3055, 0.3624, 0.8198], ["C", "2i", 0.3679, 0.2391, 0.5633], ["C", "2i", 0.3836, 0.2103, 0.7409], ["C", "2i", 0.4498, 0.0908, 0.4663], ["Cl", "2i", 0.0755, 0.0576, 0.2372], ["Cl", "2i", 0.2404, 0.723, 0.0262]], "relaxed_in": "r²SCAN+rVV10", "starting_structure": "a measured one from the Crystallography Open Database"}, "values": {"filled_shells": {"N 2p": {"electrons_per_atom": 3.0, "centre_eV": -6.86, "lower_mark_eV": -10.0, "upper_mark_eV": -3.0}, "H 1s": {"electrons_per_atom": 0.6, "centre_eV": -6.58, "lower_mark_eV": -9.9, "upper_mark_eV": -4.1}, "Cu 3d": {"electrons_per_atom": 9.4, "centre_eV": -2.13, "lower_mark_eV": -3.8, "upper_mark_eV": -0.9}, "C 2p": {"electrons_per_atom": 2.6, "centre_eV": -5.46, "lower_mark_eV": -9.1, "upper_mark_eV": -2.0}, "Cl 3p": {"electrons_per_atom": 5.6, "centre_eV": -1.81, "lower_mark_eV": -3.6, "upper_mark_eV": -0.7}}, "shares_within_0.3_eV_of_the_valence_band_top_percent": {"Cl 3p": 71, "Cu 3d": 26, "C 2p": 1, "the rest": 2}, "shares_within_0.3_eV_of_the_conduction_band_bottom_percent": {"C 2p": 37, "Cu 3d": 27, "Cl 3p": 26, "N 2p": 8, "the rest": 3}, "shares_of_the_highest_filled_state_percent": {"Cl 3p": 71, "Cu 3d": 26, "C 2p": 1, "the rest": 2}, "shares_of_the_lowest_empty_state_percent": {"C 2p": 80, "N 2p": 16, "Cl 3p": 2, "the rest": 2}}, "ground_state": {"method": "r²SCAN+rVV10", "program": "our DFT code", "energy_above_hull_meV_per_atom": 183, "magnetic_order": "antiferromagnetic"}, "notes_on_the_results": {"notes": ["What a shell has below the lowest energy that is counted, as in the 2s bands of N, O and F, is left out, so its count can be short. That limit may run through a band here, so the marks and centres of N 2p may depend on it."]}, "run_times": {"this_property": ["Our DFT code, r²SCAN+rVV10 single point with density of states (62 atoms, 36 k-points, 315-point k-mesh for the density of states, spin-polarised): 4.1 min on 16 vCPUs (AMD EPYC)."]}}